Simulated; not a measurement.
{"material": "amorphous LaAlO₃", "defect": "H in place of O", "method": "These results are calculated by density functional theory, in the hybrid HSE06 unless a key names another functional. The film is modelled by 6 periodic cells, with no surface, which were chosen from 8 for a low energy and a wide gap. First the learned potential PET-MAD-S 1.6 quenched them from the melt at about 60 K/ps, with springs to keep hot anions from pairing. r²SCAN then aged each by keeping whichever of over 100 local disturbances lowered it, and r²SCAN+rVV10 relaxed it to zero stress. Plain r²SCAN then relaxed its atoms once more. Each site is a random O atom of a cell. The film only relaxes about the defect, and isn't melted or annealed with it, so an impurity that was there during growth may be bonded otherwise. Our plane-wave PAW DFT code relaxed each charge at fixed volume and spin, first in r²SCAN (500 eV) from distorted starts and from the neighbouring charges' structures, and then in HSE06 (450 eV) from the best of those, at the k-point (¼, ¼, ¼), with Γ too for the band edges. Spin–orbit coupling and zero-point motion are left out. Charged cells have Kumagai and Oba's correction, and vertical levels that of Gake et al., both in our own code, with the film's dielectric constants from perturbation theory in r²SCAN, at Γ in one to three of its cells.", "known_error": "In our tests, mostly on vacancies, H and main-group guests in oxides and nitrides, a site's thermodynamic level in HSE06 moved by 0.05 eV in VASP at the same structures (root mean square), by 0.2 in a cell four times as large, and by 0.2 with 60% more starts, which moved a mean of six sites by 0.1. Most hardly moved, and a few by 1 eV or more. Those starts moved HSE06's vertical levels by 0.4 eV, and formation energies in both HSE06 and r²SCAN by 0.2, apart from two sites in Si₃N₄. Where we compared them, HSE06's gaps of such cells lay from about 1.5 eV under measured ones (SiO₂ and AlN) to about 1 over (Nb₂O₅), so whether a level near an edge is in a real film's gap isn't settled.", "check_against_measurements": "In HSE06, eleven vertical levels in amorphous oxides were 0.9 eV from measured absorption, photoemission and detrapping energies (root mean square), which misses our bar of 0.6, though an absorption also has the attraction that these leave out. The error in a change was 1.2 eV, against 2.1 for predicting none. HSE06's thermodynamic levels in two silicate glasses failed against redox potentials in melts: under 80% of pairs were in order, and changes were worse than predicting none. A melt compensates each charge and these cells don't, and the errors follow the defect's charge, by about 1 eV for each unit.", "definitions": "A level is the Fermi level at which two relaxed charges are equal in energy, whatever barrier lies between them. A vertical level keeps the atoms of its first charge, and has no attraction between electron and hole. Each method's edges are its own highest filled and lowest empty levels of the same cell with nothing added. They can be tail states, and they and the film's own traps can lie on the miscoordinated atoms that a fast quench leaves. U is the level at which a charge gains an electron less that at which it loses one. It is given only at sites where every carrier is on or beside the defect, so its mean needn't be the difference of the mean levels. A carrier counts as spread if under about half of it lies in a sphere of 15 atoms' volume. So small a cell can't hold a shallow, hydrogen-like state. A state with no unpaired electron is spin-restricted. Each method has its own state of each charge, which is the lowest that it found, except that one with a spread carrier has to be 0.7 eV lower to count, and one with a carrier trapped elsewhere 0.5 eV. Charges that weren't tried can be lower, as the film itself can trap further carriers. A bond is any contact within 0.45 Å of the covalent radii's sum that no third atom bridges at over 80°. Formation energies have the Fermi level at the method's own valence edge, and exchange atoms with H₂ molecules and O₂ molecules. They leave out what the glass itself gained, where undoing the defect shows a gain. An atom's spin or share is that in its Voronoi cell.", "charges_tried": ["+1", "0", "−1"], "site": "4 of 6", "place_angstrom": [4.45, 7.54, 1.73], "bonds_of_the_O_that_was_there_in_r2scan": "Al at 1.82, La at 2.36, La at 2.48, La at 2.68, La at 2.97 Å", "the_host_cells_atoms_by_number_of_bonds_in_r2scan": {"Al": {"4": 18, "5": 3}, "La": {"5": 1, "6": 6, "7": 10, "8": 4}, "O": {"3": 24, "4": 37, "5": 2}}, "structure_before_relaxing_made_from_the_r2scan_host": {"lattice_angstrom": [[11.902, 0.351, 0.035], [0.346, 11.219, -0.423], [0.026, -0.409, 11.36]], "positions_angstrom": {"Al1": [9.3, 8.89, 8.03], "Al2": [11.75, 7.16, 7.25], "Al3": [11.86, 4.49, 6.2], "Al4": [4.35, 1.67, 6.8], "Al5": [8.43, 8.56, 0.82], "Al6": [2.98, 4.96, 9.39], "Al7": [7.0, 9.37, 9.69], "Al8": [3.85, 4.18, 2.3], "Al9": [6.9, 2.57, 5.66], "Al10": [3.5, 7.81, 3.26], "Al11": [11.81, 8.93, 9.89], "Al12": [4.44, 10.61, 8.64], "Al13": [4.52, 2.49, 10.44], "Al14": [7.47, 3.2, 0.11], "Al15": [6.92, 3.77, 2.6], "Al16": [9.24, 3.97, 4.76], "Al17": [11.14, 1.96, 3.05], "Al18": [2.06, 10.48, 10.51], "Al19": [3.44, 1.39, 0.8], "Al20": [4.9, 1.44, 3.65], "Al21": [9.99, 2.93, 9.36], "La22": [5.13, 9.78, 1.43], "La23": [1.77, 1.89, 4.65], "La24": [2.36, 7.33, 0.39], "La25": [8.06, 5.72, 7.54], "La26": [3.8, 4.68, 5.91], "La27": [9.76, 8.42, 4.97], "La28": [6.03, 10.13, 5.41], "La29": [9.62, 0.05, 11.1], "La30": [11.67, 9.86, 2.2], "La31": [1.97, 9.15, 6.77], "La32": [8.18, 0.57, 3.15], "La33": [9.5, 5.98, 2.02], "La34": [11.05, 5.88, 10.09], "La35": [6.25, 5.96, 11.46], "La36": [5.01, 7.25, 8.21], "La37": [10.38, 0.74, 6.16], "La38": [7.34, 1.38, 8.5], "La39": [1.22, 1.65, 8.37], "La40": [0.93, 6.02, 3.69], "La41": [6.2, 6.78, 4.0], "La42": [1.05, 3.59, 0.58], "O43": [6.67, 6.02, 9.24], "O44": [5.27, 9.36, 9.53], "O45": [6.36, 11.12, 3.05], "O46": [8.87, 2.27, 10.58], "O47": [7.46, 8.31, 5.11], "O48": [4.96, 0.54, 7.99], "O49": [7.23, 2.28, 1.58], "O50": [0.37, 2.91, 2.79], "O51": [3.19, 5.73, 7.82], "O52": [6.2, 2.88, 10.28], "O53": [7.64, 4.69, 0.99], "O54": [12.26, 10.57, 10.26], "O55": [4.11, 6.01, 10.33], "O56": [9.74, 10.0, 6.77], "O57": [2.66, 10.66, 8.82], "O58": [8.08, 4.72, 3.63], "O59": [3.86, 3.14, 0.79], "O60": [9.28, 10.05, 1.13], "O61": [11.23, 5.34, 0.81], "O62": [9.39, 4.5, 8.97], "O63": [1.52, 5.15, 10.35], "O64": [2.8, 2.41, 6.84], "O65": [12.05, 8.43, -0.02], "O66": [2.43, 5.17, 1.93], "O67": [9.97, 7.36, 7.38], "O68": [11.64, 3.03, 9.91], "O69": [3.3, 3.22, 9.47], "O70": [9.7, 1.56, 8.29], "O71": [3.51, 6.43, 4.32], "O72": [8.2, 3.64, 6.13], "O73": [6.38, 2.58, 3.97], "O74": [10.9, 7.7, 3.02], "O75": [7.8, 10.93, 9.62], "O76": [3.91, 0.74, 2.31], "O77": [11.94, 5.48, 7.62], "O78": [9.17, 7.18, 0.04], "O79": [2.93, 9.75, 0.13], "O80": [1.45, 4.36, 5.23], "O81": [5.48, 4.82, 2.44], "O82": [4.25, 0.88, 5.23], "O83": [11.83, 2.78, 6.47], "O84": [4.68, 8.94, 3.89], "O85": [0.63, 7.84, 8.44], "O86": [10.08, 10.42, 3.91], "O87": [5.85, 6.05, 6.28], "O88": [10.1, 9.11, 9.56], "O89": [4.31, 0.71, 10.6], "O90": [1.86, 8.15, 2.77], "O91": [7.6, 8.51, 8.27], "O92": [3.75, 3.02, 3.64], "O93": [6.97, 8.97, -0.08], "O94": [0.71, -0.14, 6.87], "O95": [4.27, 9.36, 7.08], "O96": [5.56, 2.94, 6.74], "O97": [7.63, 7.64, 2.16], "O98": [1.78, 1.26, 0.33], "O99": [10.35, 1.06, 1.81], "O100": [12.06, 0.73, 3.94], "O101": [12.3, 7.82, 5.73], "O102": [7.41, 0.93, 6.06], "O103": [10.54, 5.09, 5.1], "O104": [9.74, 2.4, 4.11], "H105": [4.45, 7.54, 1.73]}}, "gap_in_hse06_ev": 5.37, "gap_in_r2scan_ev": 4.31, "levels": [{"charges": "+1/0", "above_valence_edge_in_hse06_ev": 4.95, "below_conduction_edge_in_hse06_ev": 0.42, "above_valence_edge_in_r2scan_ev": 4.13, "notes_on_hse06": ["Here a carrier lies mainly on the film's atoms beyond the defect's first neighbours at charge 0, in a trap that the film has anyway or that the defect made."]}, {"charges": "0/−1", "above_valence_edge_in_hse06_ev": 4.48, "below_conduction_edge_in_hse06_ev": 0.89, "above_valence_edge_in_r2scan_ev": 3.77, "notes_on_hse06": ["Here a carrier lies mainly on the film's atoms beyond the defect's first neighbours at charge 0 and −1, in a trap that the film has anyway or that the defect made."]}, {"charges": "+1/−1", "above_valence_edge_in_hse06_ev": 4.72, "below_conduction_edge_in_hse06_ev": 0.66, "above_valence_edge_in_r2scan_ev": 3.95, "notes_on_hse06": ["Here a carrier lies mainly on the film's atoms beyond the defect's first neighbours at charge −1, in a trap that the film has anyway or that the defect made."]}], "gained_by_the_glass_itself_in_hse06_ev": 0.06, "gained_by_the_glass_itself_in_r2scan_ev": 0.1, "states_in_hse06": [{"charge": "+1", "unpaired_electrons": 0, "lowest_of_the_charges_tried_at_fermi_levels": "below 4.72 eV", "formation_energy_in_hse06_ev": 0.32, "formation_energy_in_r2scan_ev": 1.35, "correction_included_in_hse06_ev": 0.05, "bonds_of_the_added_H": "La at 2.34, La at 2.39, La at 2.41 Å", "other_minima": [{"uncorrected_energy_over_this_in_hse06_ev": 0.81, "unpaired_electrons": 0}], "unpaired_electrons_tried_in_either_method": [0], "starts": {"HSE06": 3, "r²SCAN": 9}, "largest_force_ev_per_angstrom": 0.009, "relaxed_positions_of_atoms_that_moved_over_0.15_angstrom": {"Al1": [9.42, 8.83, 8.08], "Al5": [8.3, 8.6, 0.67], "Al7": [6.99, 9.34, 9.48], "Al10": [3.37, 8.19, 4.26], "Al11": [11.83, 8.85, 10.05], "Al12": [4.5, 10.91, 8.89], "La24": [2.44, 7.29, 0.53], "La28": [6.03, 10.13, 5.25], "La30": [11.75, 9.87, 2.37], "La31": [1.68, 9.22, 7.05], "La35": [6.35, 5.91, 11.3], "La36": [4.93, 7.16, 8.09], "La40": [1.02, 6.15, 3.78], "O43": [6.57, 6.01, 9.07], "O44": [5.29, 9.39, 9.01], "O56": [9.98, 9.93, 6.85], "O60": [9.06, 10.12, 1.06], "O65": [12.16, 8.51, 0.21], "O70": [9.61, 1.67, 8.21], "O84": [4.88, 8.8, 3.56], "O85": [0.57, 7.62, 8.64], "O89": [4.42, 0.8, 10.69], "O90": [1.96, 8.35, 3.17], "O91": [7.72, 8.43, 8.18], "O93": [6.84, 8.97, -0.29], "O94": [0.58, -0.05, 7.04], "O95": [3.62, 8.87, 5.9], "O97": [7.46, 7.68, 1.97], "H105": [4.71, 7.45, 1.31]}}, {"charge": "0", "unpaired_electrons": 1, "carriers": "some trapped elsewhere in the film", "formation_energy_in_hse06_ev": 5.27, "formation_energy_in_r2scan_ev": 5.48, "bonds_of_the_added_H": "La at 2.34, La at 2.41, La at 2.42 Å", "atoms_with_most_spin": [{"atom": "La31", "spin": 0.2, "from_the_added_atom_angstrom": 6.6, "bonds": "O at 2.19, O at 2.31, O at 2.54, O at 2.55, O at 2.62 Å"}, {"atom": "La36", "spin": 0.16, "from_the_added_atom_angstrom": 4.5, "bonds": "O at 2.27, O at 2.34, O at 2.43, O at 2.44, O at 2.73, O at 2.98, O at 3.15 Å"}], "other_minima": [{"uncorrected_energy_over_this_in_hse06_ev": 0.1, "unpaired_electrons": 1}, {"uncorrected_energy_over_this_in_hse06_ev": 0.9, "unpaired_electrons": 1, "carriers": "on or beside the defect"}], "unpaired_electrons_tried_in_either_method": [1], "starts": {"HSE06": 5, "r²SCAN": 16}, "largest_force_ev_per_angstrom": 0.035, "relaxed_positions_of_atoms_that_moved_over_0.15_angstrom": {"Al1": [9.42, 8.81, 8.07], "Al2": [11.68, 6.97, 7.27], "Al5": [8.3, 8.6, 0.68], "Al7": [6.99, 9.34, 9.49], "Al10": [3.35, 8.22, 4.3], "Al11": [11.83, 8.83, 10.04], "Al12": [4.52, 10.93, 8.92], "Al13": [4.51, 2.57, 10.58], "La30": [11.79, 9.87, 2.39], "La31": [1.68, 9.13, 7.19], "La35": [6.34, 5.91, 11.3], "La36": [4.82, 7.21, 8.12], "La40": [1.04, 6.15, 3.76], "O43": [6.52, 6.06, 9.09], "O44": [5.3, 9.41, 9.03], "O51": [3.18, 5.55, 7.86], "O54": [12.33, 10.5, 10.09], "O56": [9.97, 9.91, 6.84], "O57": [2.78, 10.84, 8.84], "O60": [9.04, 10.13, 1.06], "O62": [9.26, 4.52, 9.05], "O65": [12.17, 8.56, 0.23], "O70": [9.61, 1.67, 8.2], "O77": [11.87, 5.29, 7.6], "O79": [3.12, 9.89, 0.19], "O83": [11.87, 2.72, 6.33], "O84": [4.86, 8.82, 3.59], "O85": [0.37, 7.5, 8.63], "O89": [4.44, 0.76, 10.76], "O90": [1.94, 8.39, 3.22], "O91": [7.71, 8.45, 8.18], "O93": [6.84, 8.97, -0.28], "O94": [0.55, -0.1, 7.12], "O95": [3.61, 8.86, 5.95], "O97": [7.48, 7.68, 1.99], "O99": [10.43, 0.93, 1.82], "H105": [4.71, 7.49, 1.3]}}, {"charge": "−1", "unpaired_electrons": 0, "carriers": "some trapped elsewhere in the film", "lowest_of_the_charges_tried_at_fermi_levels": "above 4.72 eV", "formation_energy_in_hse06_ev": 9.75, "formation_energy_in_r2scan_ev": 9.25, "correction_included_in_hse06_ev": 0.2, "bonds_of_the_added_H": "La at 2.35, La at 2.38, La at 2.51 Å", "shortest_new_or_shortened_unbridged_contacts_between_the_films_cations": ["Al10–La31 at 3.16 Å"], "trapped_pairs": [{"what": "a pair of electrons", "mainly_on": [{"atom": "Al10", "share": 0.46, "from_the_added_atom_angstrom": 3.3, "bonds": "O at 1.82, O at 1.84, O at 1.87, La at 3.16 Å"}, {"atom": "La31", "share": 0.17, "from_the_added_atom_angstrom": 6.5, "bonds": "O at 2.18, O at 2.41, O at 2.57, O at 2.62, O at 2.63, Al at 3.16 Å"}]}], "other_minima": [{"uncorrected_energy_over_this_in_hse06_ev": 0.39, "unpaired_electrons": 0}, {"uncorrected_energy_over_this_in_hse06_ev": 0.61, "unpaired_electrons": 0, "carriers": "on or beside the defect"}, {"uncorrected_energy_over_this_in_hse06_ev": 0.7, "unpaired_electrons": 2}], "unpaired_electrons_tried_in_either_method": [0, 2], "starts": {"HSE06": 5, "r²SCAN": 28}, "largest_force_ev_per_angstrom": 0.031, "relaxed_positions_of_atoms_that_moved_over_0.15_angstrom": {"Al10": [3.08, 8.4, 4.06], "La28": [5.85, 10.14, 5.34], "La35": [6.4, 5.93, 11.34], "La41": [6.0, 6.86, 3.9], "O47": [7.33, 8.41, 5.02], "O71": [3.43, 6.6, 4.43], "O84": [4.75, 8.85, 3.52], "O85": [0.53, 7.7, 8.51], "O94": [0.57, -0.14, 7.08], "H105": [4.77, 7.46, 1.34]}}]}